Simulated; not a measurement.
{"formula": "Ru2GaGe", "space_group": "Fm-3m", "property": "Bader charges", "method": {"name": "r²SCAN, with Bader's analysis of the density", "program": "our DFT code", "known_error": "In our tests on over 100 crystals, our DFT code's and VASP's mean charges of an element differed by 0.01 e in the median, and by about 0.3 e at most, in perchlorates, where our DFT code's match a calculation with all the electrons."}, "notes": ["A Bader charge is not an oxidation state: in a salt it's usually smaller, and in an alloy it also counts how the atoms share the space.", "Our own script averages the atoms' charges, and gives any maximum of the density on a bond between two like atoms of a non-metal or metalloid to those atoms.", "Electrons between the atoms, as in an electride, count as an atom's unless the density has a maximum there."], "values": {"mean_charges_e": {"Ru": -0.49, "Ga": 0.61, "Ge": 0.37}, "mean_basin_volumes_Å3": {"Ru": 15.6, "Ga": 10.5, "Ge": 12.2}}, "structure": {"cell": {"a": 5.997}, "sites": [["Ru", "8c", 0.25, 0.25, 0.25], ["Ga", "4a", 0, 0, 0], ["Ge", "4b", 0.5, 0.5, 0.5]], "relaxed_in": "r²SCAN", "starting_structure": "a calculated one from the Open Quantum Materials Database"}, "ground_state": {"method": "r²SCAN", "program": "our DFT code", "energy_above_hull_meV_per_atom": 1, "magnetic_order": "none"}, "run_times": {"this_property": ["Our DFT code, r²SCAN single point with Bader charges (4 atoms, 16×16×16 k-mesh): 11 s on 4 vCPUs (AMD EPYC)."]}}